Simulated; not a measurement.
{"conductor": "Mo (bcc)", "grain_boundary": "asymmetric 40.5° boundary (5 -14 3)/(-5 -13 6) (Σ23)", "guest": "O", "series": ["One O atom in each repeat of the asymmetric 40.5° boundary (5 -14 3)/(-5 -13 6) (Σ23) of Mo (bcc)"], "method_of_the_energies": "Plane-wave PAW DFT in our DFT code, at 0 K, without vibrations or spin–orbit coupling. The periodic cell has 288 atoms, and two boundaries about 15 Å apart, which an inversion makes alike. r²SCAN relaxed its atoms (to 0.015 eV/Å, on a coarser mesh, and without the program's test for saddles) and its third vector. The energies are single points on a mesh of 14 k-points in the whole zone, in a single layer along the normal, with a Gaussian smearing of 0.15 eV extrapolated to none, and with the search for lower electronic states on. Those in PBEsol and RPBE are on r²SCAN's structures, scaled evenly to each method's own bulk volume. The plane waves fade out smoothly around 540 eV in r²SCAN, 510 eV in PBEsol and 510 eV in RPBE. The segregation energy is the cost of moving the guest to the boundary from the perfect crystal, so a negative one favours the boundary. In the perfect crystal the guest has the lowest of 3 forms that r²SCAN relaxed, in holes that a learned potential proposed or in an atom's place. That cell is fixed, and has 144 sites and 64 k-points. Any of the host's atoms that are gained or lost count at the bulk's energy. The clean boundary has the same cutoffs and k-points.", "method_of_the_resistance": "Landauer transmission at zero bias between two semi-infinite perfect crystals, from plane-wave PAW DFT in our DFT code, in r²SCAN, PBEsol and LAK (the meta-GGA of Lebeda, Aschebrock and Kümmel), all on one structure. The junction's potential comes from a slab of 433 atoms, with about 15 Å or more of each crystal, k-points that span 38 Å or more, a Gaussian smearing of 0.1 eV and no search for lower electronic states. Each crystal's potential comes from a bulk run of its own. The plane waves fade out smoothly around 540 eV in r²SCAN, 510 eV in PBEsol and 570 eV in LAK. The conductance per area, G, is averaged over the electrons' energies at 300 K, with the atoms at rest, and is summed over 42 inequivalent k-points in r²SCAN, on a fixed mesh of 10×8. With G₁ and G₂ the perfect crystals' ballistic conductances, the specific resistance is 1/G − (1/G₁ + 1/G₂)/2, a formula that takes the arriving electrons' directions to be randomised. 1 fΩ m² is 10⁻¹⁵ Ω m². The junction is one boundary of the periodic cell, cut midway to the next on each side, and not relaxed again. The program's second, refined self-consistent run was left out.", "structure_found_by": "The clean boundary is the lowest that r²SCAN relaxed after a search on learned potentials. The learned potential PET-MAD relaxed one O atom in each of 262 of the boundary's holes, which gave 86 unlike sites that lie within 4 Å of its plane and beside a disturbed atom. This series takes that potential's three lowest, and others spread evenly over its ranks. This one was number 3 from the lowest, and r²SCAN relaxed it, with no annealing. The guests repeat with the cell.", "tests": "For three lone O and C atoms at such boundaries in Ru and Cu, finer meshes at the boundary changed the segregation energy by at most 0.025 eV (2.5%). A finer sum over k-points, with 15 Å of each crystal in place of 11, changed the added resistance by at most 3% of itself. Thicker grains weren't tested with a guest. Without one, grains about 1.7 times as thick changed the resistance by 7% in MoSi2, by 4% in Cu and by under 2% in seven other conductors. On 15 ordered grain boundaries in 11 conductors, 25 Å of each crystal in the slab changed the resistance by at most 0.5%. As a second code, SIESTA with TBtrans repeated 21 of our smaller general boundaries and faults in PBEsol, on the same structures and by the same formula. Of those, 9 had guests, and all were drawn at random. Our DFT code's whole resistance differed from SIESTA's by a median 0.9%, and by at most 19%.", "lab_check": "We found no usable measurement of what a known amount of an impurity adds to a boundary's resistance. On elemental metals' clean boundaries this method missed its lab check, as in earlier studies, since real polycrystals resisted up to several times as much. These energies haven't been compared with measurements.", "geometry": {"chosen": "At random, from the boundaries with unlike planes on the two sides that fit a small periodic cell, are turned by over 15° and lie over 10° from a symmetric one, leaving out those near Σ3 to Σ11. It stands for a general boundary, but isn't a draw from a real film's.", "lower grain": {"plane": "(5 -14 3)", "along_x": "[-1 -1 -3]"}, "upper grain": {"plane": "(-5 -13 6)", "along_x": "[-1 -1 -3]"}, "disorientation_deg": 40.5, "that_smallest_equivalent_rotation's_axis_from_the_boundary's_normal_deg": 90, "sigma": 23, "largest_strain_of_either_grain_in_the_plane_percent": 0.0, "r²SCAN_lattice_constants_A": [3.151, 3.151, 3.151]}, "guests_per_nm2": 0.66, "segregation_energy_eV": {"r²SCAN": -2.46, "PBEsol": -2.45, "RPBE": -2.31}, "resistance": {"r²SCAN": {"specific_resistance_fOhm_m2": 0.947, "conductance_per_fOhm_m2": 0.5658, "perfect_crystal's_ballistic_conductance_per_fOhm_m2": {"lower grain": 1.23, "upper grain": 1.21}, "percent_of_channels_reflected": {"lower grain": 53.9, "upper grain": 53.2}, "percent_that_must_reflect_for_want_of_a_channel_at_the_same_wavevector_of_this_cell": {"lower grain": 4.0, "upper grain": 3.0}, "change_in_the_resistance_on_every_other_k_point_percent": 1.2}, "PBEsol": {"specific_resistance_fOhm_m2": 0.904, "conductance_per_fOhm_m2": 0.588, "perfect_crystal's_ballistic_conductance_per_fOhm_m2": {"lower grain": 1.26, "upper grain": 1.25}, "percent_of_channels_reflected": {"lower grain": 53.5, "upper grain": 52.9}, "percent_that_must_reflect_for_want_of_a_channel_at_the_same_wavevector_of_this_cell": {"lower grain": 4.0, "upper grain": 3.0}, "change_in_the_resistance_on_every_other_k_point_percent": 0.3}, "LAK": {"specific_resistance_fOhm_m2": 1.0, "conductance_per_fOhm_m2": 0.5395, "perfect_crystal's_ballistic_conductance_per_fOhm_m2": {"lower grain": 1.18, "upper grain": 1.16}, "percent_of_channels_reflected": {"lower grain": 54.4, "upper grain": 53.6}, "percent_that_must_reflect_for_want_of_a_channel_at_the_same_wavevector_of_this_cell": {"lower grain": 4.0, "upper grain": 3.0}, "change_in_the_resistance_on_every_other_k_point_percent": 0.9}}, "its_range_across_methods_as_percent_of_their_mean": 10.1, "resistivity_that_one_such_boundary_across_a_line_every_10_nm_would_add_uOhm_cm": {"r²SCAN": 9.47, "PBEsol": 9.04, "LAK": 10.0}, "the_clean_boundary": {"r²SCAN_energy_J_m2": 2.13, "specific_resistance_fOhm_m2": {"r²SCAN": 0.928, "PBEsol": 0.891, "LAK": 0.975}}, "added_resistance": {"fOhm_m2": {"r²SCAN": 0.019, "PBEsol": 0.013, "LAK": 0.025}, "as_percent_of_the_clean": {"r²SCAN": 2.0, "PBEsol": 1.5, "LAK": 2.6}, "agreement": "It's within our margin of 1.5% in some of the methods.", "fOhm_m2_on_every_other_k_point": {"r²SCAN": 0.02, "PBEsol": 0.013, "LAK": 0.025}}, "the_boundary": {"about": "In r²SCAN, against the perfect crystal with as many atoms. An atom is disturbed if its dozen or so nearest neighbours lie, as a root mean square, over 0.27 Å from their places on either side. Those counts, the distances and the holes are of the host's atoms alone. A guest's neighbours reach to 1.25 times its shortest bond to another element, allowing for the atoms' sizes.", "guests": [{"height_over_the_boundary's_plane_A": 0.1, "neighbours_A": [["Mo", 2.04], ["Mo", 2.1], ["Mo", 2.12], ["Mo", 2.13], ["Mo", 2.17]], "Voronoi_volume_A3": 11.5, "Bader_charge_e": -1.23}], "the_guest_in_the_bulk": {"sort": "an added atom", "neighbours_A": [["Mo", 1.94], ["Mo", 1.94], ["Mo", 2.12], ["Mo", 2.2], ["Mo", 2.28], ["Mo", 2.42]], "Voronoi_volume_A3": 9.8, "Bader_charge_e": -1.28}, "farthest_that_a_host_atom_moved_A": 0.28, "with_the_guests": {"repeat's_area_A2": 150.6, "excess_volume_A3_per_A2": 0.26, "disturbed_atoms_per_nm2": 34.5, "thickness_of_their_layer_A": 5.7, "change_in_pairs_within_3.8_A_per_nm2": {"Mo–Mo": -13.3}, "shortest_distances_A": {"Mo–Mo": {"here": 2.41, "in_the_bulk": 2.73}}, "roomiest_hole's_distance_to_its_atoms_A": {"here": 2.23, "in_the_bulk": 1.76}}, "clean": {"repeat's_area_A2": 150.6, "excess_volume_A3_per_A2": 0.23, "disturbed_atoms_per_nm2": 34.5, "thickness_of_their_layer_A": 5.6, "change_in_pairs_within_3.8_A_per_nm2": {"Mo–Mo": -10.6}, "shortest_distances_A": {"Mo–Mo": {"here": 2.42, "in_the_bulk": 2.73}}, "roomiest_hole's_distance_to_its_atoms_A": {"here": 2.12, "in_the_bulk": 1.76}}}, "structure": {"repeat_in_the_plane_A": [[10.4499, 0.0, 0.0], [0.95, 14.4074, 0.0]], "lower_crystal": {"fills_the_heights_below_A": 0.0, "vectors_A": [[-5.225, 0.0, 0.0], [-0.95, -14.4074, 0.0], [0.475, -5.1992, 0.2078]], "atoms_A": [["Mo", 5.462, 9.803, -0.104]]}, "atoms_between_A": [["Mo", 5.932, 4.616, 0.068], ["Mo", 0.704, 4.616, 0.07], ["Mo", 7.364, 13.808, 0.328], ["Mo", 2.144, 13.807, 0.332], ["Mo", 2.611, 8.608, 0.532], ["Mo", 7.839, 8.612, 0.537], ["Mo", 3.089, 3.421, 0.698], ["Mo", 8.31, 3.422, 0.698], ["Mo", 9.737, 12.612, 0.952], ["Mo", 4.514, 12.613, 0.957], ["Mo", 4.992, 7.423, 1.157], ["Mo", 10.213, 7.423, 1.158], ["Mo", 0.238, 2.236, 1.322], ["Mo", 5.46, 2.234, 1.323], ["Mo", 1.667, 11.418, 1.593], ["Mo", 6.89, 11.421, 1.597], ["Mo", 2.135, 6.239, 1.762], ["Mo", 7.359, 6.237, 1.764], ["Mo", 2.62, 1.028, 1.954], ["Mo", 7.845, 1.031, 1.956], ["Mo", 4.036, 10.231, 2.216], ["Mo", 9.257, 10.236, 2.221], ["Mo", 4.511, 5.055, 2.381], ["Mo", 9.735, 5.059, 2.381], ["Mo", 11.162, 14.246, 2.577], ["Mo", 5.938, 14.245, 2.583], ["Mo", 1.191, 9.047, 2.853], ["Mo", 6.415, 9.044, 2.857], ["Mo", 1.658, 3.861, 2.959], ["Mo", 6.881, 3.865, 2.962], ["Mo", 8.316, 13.049, 3.243], ["Mo", 3.104, 13.037, 3.258], ["Mo", 3.552, 7.868, 3.441], ["Mo", 8.774, 7.873, 3.449], ["Mo", 9.271, 2.674, 3.582], ["Mo", 4.051, 2.665, 3.587], ["Mo", 10.662, 11.87, 3.851], ["Mo", 5.439, 11.855, 3.869], ["Mo", 5.947, 6.667, 4.061], ["Mo", 0.721, 6.664, 4.063], ["Mo", 1.208, 1.478, 4.202], ["Mo", 6.428, 1.475, 4.209], ["Mo", 2.611, 10.672, 4.518], ["Mo", 7.842, 10.687, 4.532], ["Mo", 3.065, 5.476, 4.661], ["Mo", 8.286, 5.485, 4.671], ["Mo", 3.603, 0.258, 4.856], ["Mo", 8.82, 0.275, 4.86], ["Mo", 4.971, 9.497, 5.126], ["Mo", 10.2, 9.506, 5.13], ["Mo", 10.691, 4.289, 5.28], ["Mo", 5.466, 4.281, 5.282], ["Mo", 1.676, 13.505, 5.438], ["Mo", 6.905, 13.5, 5.462], ["Mo", 2.619, 3.116, 5.765], ["Mo", 7.837, 3.117, 5.769], ["Mo", 2.12, 8.261, 5.804], ["Mo", 7.347, 8.29, 5.83], ["Mo", 4.529, 7.086, 6.217], ["Mo", 9.226, 12.394, 6.221], ["Mo", 9.755, 7.115, 6.225], ["Mo", 3.968, 12.384, 6.367], ["Mo", 10.197, 1.912, 6.453], ["Mo", 4.971, 1.882, 6.483], ["Mo", 1.124, 11.114, 6.668], ["Mo", 6.22, 11.12, 6.735], ["Mo", 6.82, 5.916, 7.109], ["Mo", 1.586, 5.909, 7.119], ["Mo", 2.263, 0.818, 7.121], ["Mo", 7.457, 0.846, 7.156], ["Mo", 3.571, 9.83, 7.399], ["Mo", 8.818, 9.894, 7.429], ["Mo", 3.879, 4.568, 7.549], ["Mo", 9.108, 4.578, 7.557], ["Mo", 11.318, 14.074, 7.785], ["Mo", 5.983, 13.916, 7.802], ["Mo", 6.648, 3.226, 8.022], ["Mo", 1.427, 3.185, 8.032], ["Mo", 0.79, 8.982, 8.256], ["O", 9.088, 11.874, 8.268], ["Mo", 5.992, 8.96, 8.269], ["Mo", 4.194, 6.91, 8.66], ["Mo", 9.425, 6.928, 8.662], ["Mo", 2.174, 11.651, 8.936], ["Mo", 7.237, 11.543, 9.055], ["Mo", 8.785, 13.789, 9.154], ["Mo", 9.234, 1.925, 9.187], ["Mo", 4.025, 1.928, 9.201], ["Mo", 3.534, 13.888, 9.21], ["Mo", 10.6, 4.39, 9.697], ["Mo", 5.366, 4.381, 9.708], ["Mo", 1.561, 6.611, 9.819], ["Mo", 6.784, 6.598, 9.821], ["Mo", 4.524, 11.128, 9.918], ["Mo", 3.058, 8.855, 9.937], ["Mo", 8.278, 8.842, 9.969], ["Mo", 9.82, 11.088, 10.074], ["Mo", 6.404, 1.422, 10.358], ["Mo", 11.196, 13.487, 10.382], ["Mo", 5.949, 13.487, 10.395], ["Mo", 1.165, 1.449, 10.397], ["Mo", 2.586, 3.748, 10.697], ["Mo", 7.811, 3.737, 10.7], ["Mo", 9.176, 6.053, 11.086], ["Mo", 3.948, 6.063, 11.093], ["Mo", 5.412, 8.379, 11.186], ["Mo", 10.651, 8.369, 11.193], ["Mo", 1.657, 10.64, 11.329], ["Mo", 6.872, 10.628, 11.385], ["Mo", 3.089, 12.994, 11.603], ["Mo", 8.312, 12.985, 11.604], ["Mo", 8.764, 0.916, 11.709], ["Mo", 3.544, 0.939, 11.735], ["Mo", 10.176, 3.214, 12.027], ["Mo", 4.956, 3.216, 12.034], ["Mo", 6.372, 5.553, 12.285], ["Mo", 1.148, 5.553, 12.289], ["Mo", 2.572, 7.869, 12.464], ["Mo", 7.798, 7.859, 12.473], ["Mo", 4.024, 10.184, 12.6], ["Mo", 9.255, 10.172, 12.62], ["Mo", 5.441, 12.492, 12.785], ["Mo", 10.674, 12.49, 12.796], ["Mo", 0.698, 0.424, 13.003], ["Mo", 5.925, 0.428, 13.007], ["Mo", 7.324, 2.71, 13.198], ["Mo", 2.1, 2.716, 13.209], ["Mo", 8.747, 5.022, 13.494], ["Mo", 3.52, 5.023, 13.494], ["Mo", 4.944, 7.361, 13.698], ["Mo", 10.169, 7.356, 13.701], ["Mo", 1.163, 9.677, 13.868], ["Mo", 6.376, 9.672, 13.877], ["Mo", 2.594, 11.997, 14.039], ["Mo", 7.822, 11.997, 14.052], ["Mo", 9.252, 14.332, 14.262], ["Mo", 4.026, 14.339, 14.27], ["Mo", 9.705, 2.213, 14.485], ["Mo", 4.482, 2.217, 14.49], ["Mo", 0.676, 4.528, 14.737], ["Mo", 5.904, 4.529, 14.739], ["Mo", 2.1, 6.852, 14.944], ["Mo", 7.326, 6.848, 14.943], ["Mo", 3.529, 9.173, 15.117], ["Mo", 8.759, 9.171, 15.119]], "upper_crystal": {"fills_the_heights_above_A": 15.222, "vectors_A": [[-5.225, 0.0, 0.0], [-0.95, -14.4074, 0.0], [1.425, 2.3177, 0.2078]], "atoms_A": [["Mo", 8.757, 9.172, 15.118]]}}, "run_times": ["relaxations of the guest in the boundary's holes, on the learned potential PET-MAD (288 atoms): 1,508 s on 32 vCPUs (AMD EPYC).", "r²SCAN relaxation of the boundary with its guest, in our DFT code (288 atoms): 24 s on one H200.", "r²SCAN single points of the grains' perfect crystals, in our DFT code, 2 runs (1 atoms): 8 to 12 s each on one H200.", "r²SCAN relaxation of the clean boundary, in our DFT code (286 atoms): 16 s on one H200.", "relaxations of the guest in the perfect crystal's holes, on the learned potential PET-MAD (145 atoms): 72 s on 32 vCPUs (AMD EPYC).", "r²SCAN relaxation of the guest in the perfect crystal, in our DFT code, 3 runs (144 to 145 atoms): 22 to 33 s each on one H200.", "r²SCAN single point of the perfect supercell, in our DFT code, 2 runs (144 atoms): 8 to 79 s each on one H200.", "r²SCAN single point of the guest in the perfect crystal, in our DFT code (145 atoms): 90 s on one H200.", "PBEsol relaxation of the bulk, in our DFT code (1 atoms): 7 s on 16 vCPUs (AMD EPYC).", "PBEsol single point of the guest in the perfect crystal, in our DFT code (145 atoms): 57 s on one H200.", "PBEsol single point of the perfect supercell, in our DFT code (144 atoms): 38 s on one H200.", "RPBE relaxation of the bulk, in our DFT code (1 atoms): 9 s on 16 vCPUs (AMD EPYC).", "RPBE single point of the guest in the perfect crystal, in our DFT code (145 atoms): 58 s on one H200.", "RPBE single point of the perfect supercell, in our DFT code (144 atoms): 38 s on one H200.", "r²SCAN single point of the bicrystal with its guests, in our DFT code (288 atoms): 183 s on one H200.", "PBEsol single point of the bicrystal with its guests, in our DFT code (288 atoms): 84 s on one H200.", "PBEsol single points of the grains' perfect crystals, in our DFT code (1 atoms): 18 s on one H200.", "RPBE single point of the bicrystal with its guests, in our DFT code (288 atoms): 89 s on one H200.", "RPBE single points of the grains' perfect crystals, in our DFT code (1 atoms): 10 s on one H200.", "r²SCAN single point of the bicrystal, in our DFT code (286 atoms): 163 s on one H200.", "PBEsol single point of the bicrystal, in our DFT code (286 atoms): 86 s on one H200.", "RPBE single point of the bicrystal, in our DFT code (286 atoms): 91 s on one H200.", "r²SCAN transmission in our DFT code, 2 runs (432 to 433 atoms): 527 to 554 s each on one H200.", "PBEsol transmission in our DFT code, 2 runs (432 to 433 atoms): 499 to 567 s each on one H200.", "LAK transmission in our DFT code, 2 runs (432 to 433 atoms): 610 to 612 s each on one H200.", "r²SCAN relaxation of the boundary with its guests taken out again, in our DFT code (286 atoms): 24 s on one H200."]}